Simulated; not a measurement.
{"formula": "Sc3Ni2Ag", "space_group": "P4/mmm", "property": "relaxed structure and formation energy", "method": {"name": "r²SCAN", "program": "dft", "known_error": "On alloys and other crystals with few anions or none in our tests, it missed measured formation enthalpies by 0.05 eV per atom and volumes by 1.5% on average. Its competing phases and elements may have used any of our builds. Put on one zero, their energies agreed within 0.13 meV per atom in nine of ten, but about one magnetic run in fifty ended in another state."}, "notes": ["A learned potential took the relaxation's first steps, and DFT finished it. No distortion of lower symmetry was looked for, except any that an order of spins or orbitals brings, so the crystal may be unstable against one.", "The hull is built from a list of measured and predicted phases of these elements, in the same method. Most of those were relaxed by a learned potential and then loosely by DFT, which in a few left the potential's cell as it was.", "In our tests the cohesive energies of 22 transition metals missed by 0.4 eV per atom on average, and a compound carries its elements' errors in proportion.", "The states at the Fermi level are averaged over about 0.1 eV.", "A label such as Sc1 counts that element's sites, in the structure's order.", "The formation energy is relative to hcp Sc (ferromagnetic in r²SCAN, unlike the real metal; the moments lower that metal by about 40 meV per Sc atom), ferromagnetic fcc Ni and fcc Ag.", "Our list of phases has no other structure of this formula, so none was compared."], "structure": {"cell": {"a": 3.187, "c": 10.048}, "sites": [["Sc", "1a", 0, 0, 0], ["Sc", "2g", 0, 0, 0.3077], ["Ni", "2h", 0.5, 0.5, 0.1559], ["Ag", "1d", 0.5, 0.5, 0.5]], "relaxed_in": "r²SCAN", "before_relaxation": {"source": "a guess, made by putting other elements into another crystal's structure, and relaxing or resizing it with learned potentials", "space_group": "P4/mmm", "cell": {"a": 3.184, "c": 10.112}, "sites": [["Sc", "1a", 0, 0, 0], ["Sc", "2g", 0, 0, 0.308], ["Ni", "2h", 0.5, 0.5, 0.1564], ["Ag", "1d", 0.5, 0.5, 0.5]]}}, "values": {"formation_energy_eV_per_atom": -0.401, "energy_above_hull_meV_per_atom": 0, "cohesive_energy_eV_per_atom": 4.44, "band_gap_eV": 0.0, "states_at_fermi_level_per_eV_per_atom": 0.67, "unenhanced_sommerfeld_coefficient_mJ_per_K2_per_mol_of_atoms": 1.59, "density_g_per_cm3": 5.86, "volume_Å3_per_atom": 17.01, "magnetic_order": "none", "dimensions_of_bonding": 3, "is_polar": false, "nearest_neighbours_Å": {"Sc–Ni": 2.72, "Sc–Ag": 2.97}, "neighbours": {"Sc1": "8 Ni at 2.74 Å and 6 Sc (2 at 3.09 and 4 at 3.19 Å)", "Sc2": "4 Ni at 2.72 Å, 4 Ag at 2.97 Å and 5 Sc (1 at 3.09 and 4 at 3.19 Å)", "Ni": "8 Sc (4 at 2.72 and 4 at 2.74 Å) and 5 Ni (1 at 3.13 and 4 at 3.19 Å)", "Ag": "8 Sc at 2.97 Å and 4 Ag at 3.19 Å"}, "shortest_distances_of_other_pairs_Å": {"Ni–Ag": 3.46}, "lowest_mixture_of_other_formulas": [{"formula": "ScNi", "space_group": "Pm-3m", "share_of_atoms": 0.667, "formation_energy_eV_per_atom": -0.466, "structure_is_from": "the Materials Project"}, {"formula": "ScAg", "space_group": "Pm-3m", "share_of_atoms": 0.333, "formation_energy_eV_per_atom": -0.266, "structure_is_from": "the Materials Project"}], "energy_above_that_mixture_meV_per_atom": -2}, "notes_on_the_results": {"notes": ["The relaxed crystal is itself among the listed phases, one built by analogy with a form of Sc₃Ru₂Ag.", "No lower state came from starting with parallel or opposed spins."]}, "run_times": {"relaxation_and_ground_state": ["The learned potential PET-OMat, first guess at the structure, which DFT may not use (6 atoms): 12 s on 4 vCPUs (AMD EPYC).", "r²SCAN single point, 13 runs: from 6 s (6 atoms, 324 k-points, light settings) to 27 s (12 atoms, 192 k-points, spin-polarised, light settings) on 4 vCPUs (AMD EPYC), summing to 3.1 min.", "r²SCAN relaxation (6 atoms, 384 k-points, 5 steps): 16 s on 4 vCPUs (AMD EPYC).", "r²SCAN single point with band energies (6 atoms, 432 k-points, bands at 207 k-points): 19 s on 4 vCPUs (AMD EPYC).", "Together these used 15 vCPU-minutes."]}}